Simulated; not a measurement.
{"formula": "MgWO4", "space_group": "C2/c", "property": "spin–orbit splittings at the band edges", "method": {"name": "r²SCAN with spin–orbit coupling", "program": "dft", "known_error": "In our tests on 11 semiconductors with no atom heavier than tellurium, r²SCAN's split-off energies were typically 5% under the measured ones (in Carrier and Wei, arXiv:cond-mat/0403409), while its gaps are usually too narrow, and its spin splittings have had only one test against measurement (Sakano et al., arXiv:1205.3005)."}, "notes": ["The bands, and so the gap, were made self-consistent with spin–orbit coupling, with no atom moved.", "The crystal has an inversion, which with time reversal keeps every level twofold, so no band's spins are split.", "The remaining notes are on the crystal's structure and ground state.", "In a wide-gap oxide of Ti, V, Nb, Ta, Mo or W, the gap in r²SCAN+rVV10 is typically 0 to 15% below the measured edge of absorption, by our tests."], "caution": "The crystal's structure or ground state is in some doubt; see the notes after the results.", "structure": {"cell": {"a": 6.27, "b": 12.001, "c": 4.829, "beta": 129.65}, "sites": [["Mg", "4e", 0, 0.0942, 0.25], ["W", "4e", 0, 0.5966, 0.25], ["O", "8f", 0.2202, 0.3173, 0.7383], ["O", "8f", 0.2396, 0.4587, 0.227]], "relaxed_in": "r²SCAN+rVV10", "starting_structure": "a calculated one from the Alexandria database"}, "values": {"r²SCAN_gap_without_the_coupling_eV": 4.23, "r²SCAN_gap_with_the_coupling_eV": 4.22, "valence_top_at": "Γ", "conduction_bottom_at": "Γ", "valence_spin_splitting_meV": 0, "valence_spin_splitting_coefficient_α_eV_Å": 0, "conduction_spin_splitting_meV": 0, "conduction_spin_splitting_coefficient_α_eV_Å": 0}, "measured": ["Measured on MgWO4 (wolframite, P2/c): band gap 4.06 eV (direct, optical absorption).", "Measured on MgWO4 (wolframite, monoclinic, P2/c): band gap 4.06 eV.", "Measured on MgWO4 (P2/c): optical gap 4.17 eV (at an unstated temperature, by ultraviolet–visible spectroscopy, on a sample made by solid-state reaction)."], "ground_state": {"method": "r²SCAN+rVV10", "program": "dft", "energy_above_hull_meV_per_atom": 81, "magnetic_order": "none"}, "notes_on_the_results": {"notes": ["Without the coupling, neither edge is a threefold level that lies clear of the other bands, so no split-off energy is given.", "The remaining notes are on the crystal's structure and ground state.", "The crystal lies 81 meV per atom above another structure of this formula, a measured one (COD 9013903) in space group P2/c."]}, "run_times": {"this_property": ["r²SCAN single point, 2 runs (12 atoms): 8 s (60 k-points) and 17 s (252 k-points) on 4 vCPUs (AMD EPYC).", "r²SCAN single point with band energies (12 atoms, 60 k-points, bands at 139 k-points): 7 s on 16 vCPUs (AMD EPYC).", "r²SCAN single point with band energies (12 atoms, 60 k-points, bands at 19 k-points): 8 s on 4 vCPUs (AMD EPYC).", "r²SCAN+SOC single point with band energies (12 atoms, 60 k-points, with a search for the band edges over many further k-points): 10 s on 16 vCPUs (AMD EPYC).", "Together these used 6.7 vCPU-minutes."]}}